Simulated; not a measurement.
{"formula": "C12H10AgN5O3", "space_group": "P-1", "property": "orbital make-up of the electronic states", "method": {"name": "r²SCAN+rVV10, with Löwdin's projections of the states", "program": "our DFT code", "known_error": "In our tests on 61 crystals, our DFT code and VASP agreed within 0.05 eV on a centre and 1 point on a share nine times in ten, but another choice of orbitals often changes a share by 10 to 60% of itself, and typically moves a centre by 0.1 eV, or by 0.3 for an early metal's d and 0.7 for a metal's p."}, "notes": ["Our DFT code projects the states on free atoms' orbitals, made orthogonal by Löwdin's method, and our own script averages over energy, so counts and shares are approximate.", "A shell's centre is the mean energy of the middle 80% of its filled states, over all its element's atoms, and its marks are the means around their 10% and 90% points. Its count includes its share of the bonds, so a formally empty shell has one too.", "Energies are from the valence-band top, and states are counted down to −12 eV. A shell may have gaps between its marks, so its centre is a mean and needn't be a level. Weight in a distant band can pull a mark far out, and the centre too.", "The shares of the highest filled and the lowest empty state are means over any states that are degenerate with them. Those within 0.3 eV can differ, since a flatter band nearby can outweigh that state.", "The rest of the states lies in shells that aren't named, such as most elements' outer s, or in no orbital, as between the atoms. Most metals' empty p shells aren't projected on, so their neighbours' counts and shares take in part of that weight.", "The remaining notes are on the crystal's structure and ground state.", "r²SCAN+rVV10 puts Cu's and Ag's filled d levels too high, so such a compound's gap is typically 0.6 to 1.1 eV too narrow, and can close."], "caution": "Some of these results are doubtful; see the notes after them.", "structure": {"cell": {"a": 8.63, "b": 8.875, "c": 9.258, "alpha": 108.01, "beta": 101.3, "gamma": 108.62}, "sites": [["Ag", "2i", 0.105, 0.2717, 0.5102], ["C", "2i", 0.0983, 0.6785, 0.2409], ["C", "2i", 0.1287, 0.8364, 0.2261], ["C", "2i", 0.1464, 0.2752, 0.1632], ["C", "2i", 0.1694, 0.5669, 0.1661], ["C", "2i", 0.2317, 0.8746, 0.1346], ["C", "2i", 0.2755, 0.6059, 0.0751], ["C", "2i", 0.3052, 0.763, 0.0625], ["C", "2i", 0.3132, 0.293, 0.2694], ["C", "2i", 0.4453, 0.2524, 0.488], ["C", "2i", 0.4577, 0.3162, 0.2195], ["C", "2i", 0.4023, 0.7007, 0.6945], ["C", "2i", 0.4121, 0.7395, 0.5617], ["O", "2i", 0.1612, 0.0145, 0.6072], ["O", "2i", 0.2158, 1.0166, 0.8481], ["O", "2i", 0.3056, 0.2586, 0.8154], ["N", "2i", 0.0072, 0.6034, 0.324], ["N", "2i", 0.0171, 0.455, 0.3041], ["N", "2i", 0.1133, 0.4307, 0.2089], ["N", "2i", 0.2287, 0.0967, 0.7583], ["N", "2i", 0.3098, 0.2683, 0.4051], ["H", "2i", 0.0368, 0.1728, 0.1662], ["H", "2i", 0.0776, 0.9248, 0.287], ["H", "2i", 0.1487, 0.2415, 0.0401], ["H", "2i", 0.2587, 0.9931, 0.1156], ["H", "2i", 0.3305, 0.5193, 1.0187], ["H", "2i", 0.3897, 0.8051, 0.9975], ["H", "2i", 0.2893, 0.6901, 0.732], ["H", "2i", 0.3109, 0.7652, 0.4984], ["H", "2i", 0.4349, 0.2297, 0.595], ["H", "2i", 0.4536, 0.3367, 0.1096]], "relaxed_in": "r²SCAN+rVV10", "starting_structure": "a measured one from the Crystallography Open Database"}, "values": {"filled_shells": {"Ag 4d": {"electrons_per_atom": 9.8, "centre_eV": -1.69, "lower_mark_eV": -3.4, "upper_mark_eV": -0.5}, "C 2p": {"electrons_per_atom": 2.8, "centre_eV": -5.44, "lower_mark_eV": -10.2, "upper_mark_eV": -1.6}, "O 2p": {"electrons_per_atom": 4.5, "centre_eV": -3.3, "lower_mark_eV": -8.4, "upper_mark_eV": -0.5}, "N 2p": {"electrons_per_atom": 2.9, "centre_eV": -5.74, "lower_mark_eV": -10.3, "upper_mark_eV": -1.8}, "H 1s": {"electrons_per_atom": 0.7, "centre_eV": -6.25, "lower_mark_eV": -10.4, "upper_mark_eV": -3.7}}, "shares_within_0.3_eV_of_the_valence_band_top_percent": {"Ag 4d": 39, "O 2p": 36, "N 2p": 11, "C 2p": 4, "H 1s": 1, "the rest": 9}, "shares_within_0.3_eV_of_the_conduction_band_bottom_percent": {"C 2p": 49, "N 2p": 44, "H 1s": 1, "Ag 4d": 1, "O 2p": 1, "the rest": 5}, "shares_of_the_highest_filled_state_percent": {"Ag 4d": 46, "O 2p": 23, "N 2p": 15, "C 2p": 4, "H 1s": 1, "the rest": 12}, "shares_of_the_lowest_empty_state_percent": {"C 2p": 49, "N 2p": 43, "Ag 4d": 2, "H 1s": 1, "O 2p": 1, "the rest": 5}}, "ground_state": {"method": "r²SCAN+rVV10", "program": "our DFT code", "energy_above_hull_meV_per_atom": 388, "magnetic_order": "none"}, "notes_on_the_results": {"notes": ["What a shell has below the lowest energy that is counted, as in the 2s bands of N, O and F, is left out, so its count can be short. That limit may run through a band here, so the marks and centres of C 2p, N 2p and H 1s may depend on it.", "The remaining notes are on the crystal's structure and ground state.", "The crystal's relaxation moved far from the starting structure.", "Its volume ends 10% smaller than in the measured structure from which it began. The calculation leaves out thermal and zero-point expansion."]}, "run_times": {"this_property": ["Our DFT code, r²SCAN+rVV10 single point with density of states (62 atoms, 48 k-points, 392-point k-mesh for the density of states): 5.2 min on 16 vCPUs (Intel Xeon)."]}}